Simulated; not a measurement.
{"formula": "Ba3MgSi2O8", "space_group": "P-3", "property": "infrared spectrum", "method": {"name": "r²SCAN, from the harmonic vibrations at Γ and the Born charges", "program": "dft", "known_error": "In our tests of r²SCAN on 200 measured infrared and Raman lines of 41 crystals, half of the frequencies were within 1.6% and nine in ten within 7%, soft ones worst, but no intensity was compared with a measurement."}, "notes": ["By symmetry, the optical modes are 20Ag + 20Eg, seen in Raman spectra alone; and 21Au + 21Eu, seen in infrared spectra alone.", "Only a few kinds of bond are examined in naming a mode's motion, so it may also stretch others.", "The lines are at their harmonic, transverse frequencies. Stability away from Γ wasn't calculated. Intensities are areas, averaged over directions and for a mole of the formula as it's written. A relative one has the largest as 100, and is null where symmetry forbids the line. Brackets give the direction of the field that is absorbed. Only the main shares of the kinetic energy are given.", "The remaining notes are on the crystal's structure and ground state.", "The gap in r²SCAN is typically 20 to 30% too narrow, by our tests."], "caution": "Some of these results are doubtful; see the notes after them.", "values": {"infrared_active_lines": 42, "strongest_line_cm-1": 862, "its_intensity_km_per_mol": 1759, "total_intensity_km_per_mol": 9145, "highest_polar_longitudinal_frequency_cm-1": 1044, "lines": [{"frequency_cm-1": 25, "symmetry": "Au (∥ c)", "relative_intensity": 0, "raman_active": false, "kinetic_energy": "O 88%", "motion": "turns SiO₄ groups"}, {"frequency_cm-1": 37, "symmetry": "Eu (⊥ c)", "relative_intensity": 5, "raman_active": false, "kinetic_energy": "Ba 83%, O 16%"}, {"frequency_cm-1": 56, "symmetry": "Ag", "relative_intensity": null, "raman_active": true, "kinetic_energy": "Ba 48%, O 46%"}, {"frequency_cm-1": 61, "symmetry": "Eg", "relative_intensity": null, "raman_active": true, "kinetic_energy": "Ba 89%"}, {"frequency_cm-1": 69, "symmetry": "Eu (⊥ c)", "relative_intensity": 6, "raman_active": false, "kinetic_energy": "Ba 70%, O 27%"}, {"frequency_cm-1": 88, "symmetry": "Eu (⊥ c)", "relative_intensity": 4, "raman_active": false, "kinetic_energy": "Ba 88%"}, {"frequency_cm-1": 88, "symmetry": "Au (∥ c)", "relative_intensity": 0, "raman_active": false, "kinetic_energy": "Ba 93%"}, {"frequency_cm-1": 88, "symmetry": "Eg", "relative_intensity": null, "raman_active": true, "kinetic_energy": "Ba 84%"}, {"frequency_cm-1": 89, "symmetry": "Ag", "relative_intensity": null, "raman_active": true, "kinetic_energy": "Ba 96%"}, {"frequency_cm-1": 95, "symmetry": "Eg", "relative_intensity": null, "raman_active": true, "kinetic_energy": "Ba 74%, O 22%"}, {"frequency_cm-1": 106, "symmetry": "Ag", "relative_intensity": null, "raman_active": true, "kinetic_energy": "Ba 90%"}, {"frequency_cm-1": 107, "symmetry": "Au (∥ c)", "relative_intensity": 0, "raman_active": false, "kinetic_energy": "Ba 92%"}, {"frequency_cm-1": 109, "symmetry": "Au (∥ c)", "relative_intensity": 3, "raman_active": false, "kinetic_energy": "Ba 94%"}, {"frequency_cm-1": 110, "symmetry": "Eu (⊥ c)", "relative_intensity": 2, "raman_active": false, "kinetic_energy": "Ba 65%, O 29%"}, {"frequency_cm-1": 118, "symmetry": "Eg", "relative_intensity": null, "raman_active": true, "kinetic_energy": "Ba 69%, O 27%"}, {"frequency_cm-1": 124, "symmetry": "Au (∥ c)", "relative_intensity": 0, "raman_active": false, "kinetic_energy": "Ba 97%"}, {"frequency_cm-1": 125, "symmetry": "Ag", "relative_intensity": null, "raman_active": true, "kinetic_energy": "Ba 96%"}, {"frequency_cm-1": 132, "symmetry": "Eu (⊥ c)", "relative_intensity": 12, "raman_active": false, "kinetic_energy": "Ba 62%, O 34%"}, {"frequency_cm-1": 134, "symmetry": "Ag", "relative_intensity": null, "raman_active": true, "kinetic_energy": "Ba 49%, O 45%"}, {"frequency_cm-1": 142, "symmetry": "Eg", "relative_intensity": null, "raman_active": true, "kinetic_energy": "O 63%, Ba 33%", "motion": "turns SiO₄ groups"}, {"frequency_cm-1": 163, "symmetry": "Au (∥ c)", "relative_intensity": 34, "raman_active": false, "kinetic_energy": "O 47%, Ba 34%", "motion": "shifts SiO₄ groups"}, {"frequency_cm-1": 165, "symmetry": "Eu (⊥ c)", "relative_intensity": 7, "raman_active": false, "kinetic_energy": "O 80%", "motion": "turns SiO₄ groups"}, {"frequency_cm-1": 169, "symmetry": "Eg", "relative_intensity": null, "raman_active": true, "kinetic_energy": "O 78%, Ba 18%", "motion": "turns SiO₄ groups"}, {"frequency_cm-1": 181, "symmetry": "Eu (⊥ c)", "relative_intensity": 34, "raman_active": false, "kinetic_energy": "O 53%, Ba 29%"}, {"frequency_cm-1": 192, "symmetry": "Eg", "relative_intensity": null, "raman_active": true, "kinetic_energy": "O 67%, Si 20%", "motion": "shifts SiO₄ groups"}, {"frequency_cm-1": 196, "symmetry": "Ag", "relative_intensity": null, "raman_active": true, "kinetic_energy": "O 92%", "motion": "turns SiO₄ groups"}, {"frequency_cm-1": 200, "symmetry": "Eu (⊥ c)", "relative_intensity": 1, "raman_active": false, "kinetic_energy": "O 67%, Si 17%", "motion": "shifts SiO₄ groups"}, {"frequency_cm-1": 201, "symmetry": "Ag", "relative_intensity": null, "raman_active": true, "kinetic_energy": "O 98%", "motion": "turns SiO₄ groups"}, {"frequency_cm-1": 203, "symmetry": "Eg", "relative_intensity": null, "raman_active": true, "kinetic_energy": "O 69%, Si 18%", "motion": "shifts SiO₄ groups"}, {"frequency_cm-1": 209, "symmetry": "Au (∥ c)", "relative_intensity": 0, "raman_active": false, "kinetic_energy": "O 76%", "motion": "shifts SiO₄ groups"}, {"frequency_cm-1": 218, "symmetry": "Ag", "relative_intensity": null, "raman_active": true, "kinetic_energy": "O 71%, Si 16%", "motion": "shifts SiO₄ groups"}, {"frequency_cm-1": 220, "symmetry": "Au (∥ c)", "relative_intensity": 1, "raman_active": false, "kinetic_energy": "O 90%", "motion": "turns SiO₄ groups"}, {"frequency_cm-1": 229, "symmetry": "Eg", "relative_intensity": null, "raman_active": true, "kinetic_energy": "O 75%, Si 24%", "motion": "shifts SiO₄ groups"}, {"frequency_cm-1": 232, "symmetry": "Eu (⊥ c)", "relative_intensity": 0, "raman_active": false, "kinetic_energy": "O 74%, Si 24%", "motion": "shifts SiO₄ groups"}, {"frequency_cm-1": 239, "symmetry": "Au (∥ c)", "relative_intensity": 0, "raman_active": false, "kinetic_energy": "O 97%", "motion": "turns SiO₄ groups"}, {"frequency_cm-1": 251, "symmetry": "Ag", "relative_intensity": null, "raman_active": true, "kinetic_energy": "O 66%, Si 30%", "motion": "shifts SiO₄ groups"}, {"frequency_cm-1": 253, "symmetry": "Ag", "relative_intensity": null, "raman_active": true, "kinetic_energy": "O 71%, Si 26%", "motion": "shifts SiO₄ groups"}, {"frequency_cm-1": 255, "symmetry": "Au (∥ c)", "relative_intensity": 0, "raman_active": false, "kinetic_energy": "O 72%, Si 26%", "motion": "shifts SiO₄ groups"}, {"frequency_cm-1": 258, "symmetry": "Eu (⊥ c)", "relative_intensity": 0, "raman_active": false, "kinetic_energy": "O 64%, Mg 31%", "motion": "turns SiO₄ groups"}, {"frequency_cm-1": 259, "symmetry": "Eg", "relative_intensity": null, "raman_active": true, "kinetic_energy": "O 62%, Mg 31%", "motion": "turns SiO₄ groups"}, {"frequency_cm-1": 277, "symmetry": "Ag", "relative_intensity": null, "raman_active": true, "kinetic_energy": "Mg 71%, O 21%"}, {"frequency_cm-1": 278, "symmetry": "Au (∥ c)", "relative_intensity": 0, "raman_active": false, "kinetic_energy": "Mg 71%, O 21%"}, {"frequency_cm-1": 305, "symmetry": "Eu (⊥ c)", "relative_intensity": 62, "raman_active": false, "kinetic_energy": "Mg 78%, O 21%", "motion": "stretches Mg–O"}, {"frequency_cm-1": 310, "symmetry": "Eu (⊥ c)", "relative_intensity": 0, "raman_active": false, "kinetic_energy": "Mg 56%, O 42%"}, {"frequency_cm-1": 310, "symmetry": "Eg", "relative_intensity": null, "raman_active": true, "kinetic_energy": "Mg 53%, O 44%"}, {"frequency_cm-1": 316, "symmetry": "Au (∥ c)", "relative_intensity": 27, "raman_active": false, "kinetic_energy": "Mg 85%", "motion": "stretches Mg–O"}, {"frequency_cm-1": 350, "symmetry": "Eu (⊥ c)", "relative_intensity": 8, "raman_active": false, "kinetic_energy": "O 91%", "motion": "bends SiO₄ groups"}, {"frequency_cm-1": 354, "symmetry": "Ag", "relative_intensity": null, "raman_active": true, "kinetic_energy": "O 89%", "motion": "bends SiO₄ groups"}, {"frequency_cm-1": 355, "symmetry": "Au (∥ c)", "relative_intensity": 0, "raman_active": false, "kinetic_energy": "O 85%", "motion": "bends SiO₄ groups"}, {"frequency_cm-1": 370, "symmetry": "Eg", "relative_intensity": null, "raman_active": true, "kinetic_energy": "O 92%", "motion": "bends SiO₄ groups"}, {"frequency_cm-1": 386, "symmetry": "Eu (⊥ c)", "relative_intensity": 2, "raman_active": false, "kinetic_energy": "O 90%", "motion": "bends SiO₄ groups"}, {"frequency_cm-1": 391, "symmetry": "Eg", "relative_intensity": null, "raman_active": true, "kinetic_energy": "O 94%", "motion": "bends SiO₄ groups"}, {"frequency_cm-1": 406, "symmetry": "Ag", "relative_intensity": null, "raman_active": true, "kinetic_energy": "O 100%", "motion": "bends SiO₄ groups"}, {"frequency_cm-1": 408, "symmetry": "Au (∥ c)", "relative_intensity": 0, "raman_active": false, "kinetic_energy": "O 99%", "motion": "bends SiO₄ groups"}, {"frequency_cm-1": 487, "symmetry": "Eg", "relative_intensity": null, "raman_active": true, "kinetic_energy": "O 73%, Si 26%", "motion": "bends SiO₄ groups"}, {"frequency_cm-1": 488, "symmetry": "Au (∥ c)", "relative_intensity": 10, "raman_active": false, "kinetic_energy": "O 66%, Si 32%", "motion": "bends SiO₄ groups"}, {"frequency_cm-1": 489, "symmetry": "Ag", "relative_intensity": null, "raman_active": true, "kinetic_energy": "O 68%, Si 30%", "motion": "bends SiO₄ groups"}, {"frequency_cm-1": 490, "symmetry": "Eu (⊥ c)", "relative_intensity": 18, "raman_active": false, "kinetic_energy": "O 71%, Si 28%", "motion": "bends SiO₄ groups"}, {"frequency_cm-1": 495, "symmetry": "Eu (⊥ c)", "relative_intensity": 16, "raman_active": false, "kinetic_energy": "O 70%, Si 29%", "motion": "bends SiO₄ groups"}, {"frequency_cm-1": 495, "symmetry": "Au (∥ c)", "relative_intensity": 10, "raman_active": false, "kinetic_energy": "O 66%, Si 31%", "motion": "bends SiO₄ groups"}, {"frequency_cm-1": 501, "symmetry": "Eg", "relative_intensity": null, "raman_active": true, "kinetic_energy": "O 73%, Si 26%", "motion": "bends SiO₄ groups"}, {"frequency_cm-1": 515, "symmetry": "Ag", "relative_intensity": null, "raman_active": true, "kinetic_energy": "O 71%, Si 28%", "motion": "bends SiO₄ groups"}, {"frequency_cm-1": 519, "symmetry": "Au (∥ c)", "relative_intensity": 0, "raman_active": false, "kinetic_energy": "O 73%, Si 25%", "motion": "bends SiO₄ groups"}, {"frequency_cm-1": 525, "symmetry": "Ag", "relative_intensity": null, "raman_active": true, "kinetic_energy": "O 78%, Si 20%", "motion": "bends SiO₄ groups"}, {"frequency_cm-1": 535, "symmetry": "Eg", "relative_intensity": null, "raman_active": true, "kinetic_energy": "O 79%, Si 17%", "motion": "bends SiO₄ groups"}, {"frequency_cm-1": 535, "symmetry": "Eu (⊥ c)", "relative_intensity": 2, "raman_active": false, "kinetic_energy": "O 78%, Si 18%", "motion": "bends SiO₄ groups"}, {"frequency_cm-1": 828, "symmetry": "Eu (⊥ c)", "relative_intensity": 0, "raman_active": false, "kinetic_energy": "O 96%", "motion": "stretches Si–O symmetrically"}, {"frequency_cm-1": 828, "symmetry": "Eg", "relative_intensity": null, "raman_active": true, "kinetic_energy": "O 96%", "motion": "stretches Si–O symmetrically"}, {"frequency_cm-1": 836, "symmetry": "Au (∥ c)", "relative_intensity": 6, "raman_active": false, "kinetic_energy": "O 96%", "motion": "stretches Si–O symmetrically"}, {"frequency_cm-1": 837, "symmetry": "Eg", "relative_intensity": null, "raman_active": true, "kinetic_energy": "O 57%, Si 43%", "motion": "stretches Si–O antisymmetrically"}, {"frequency_cm-1": 849, "symmetry": "Eu (⊥ c)", "relative_intensity": 47, "raman_active": false, "kinetic_energy": "O 57%, Si 42%", "motion": "stretches Si–O antisymmetrically"}, {"frequency_cm-1": 850, "symmetry": "Ag", "relative_intensity": null, "raman_active": true, "kinetic_energy": "O 99%", "motion": "stretches Si–O symmetrically"}, {"frequency_cm-1": 855, "symmetry": "Eg", "relative_intensity": null, "raman_active": true, "kinetic_energy": "O 55%, Si 45%", "motion": "stretches Si–O antisymmetrically"}, {"frequency_cm-1": 862, "symmetry": "Eu (⊥ c)", "relative_intensity": 100, "raman_active": false, "kinetic_energy": "O 55%, Si 45%", "motion": "stretches Si–O antisymmetrically"}, {"frequency_cm-1": 868, "symmetry": "Ag", "relative_intensity": null, "raman_active": true, "kinetic_energy": "O 59%, Si 40%", "motion": "stretches Si–O antisymmetrically"}, {"frequency_cm-1": 872, "symmetry": "Au (∥ c)", "relative_intensity": 0, "raman_active": false, "kinetic_energy": "O 59%, Si 41%", "motion": "stretches Si–O antisymmetrically"}, {"frequency_cm-1": 927, "symmetry": "Au (∥ c)", "relative_intensity": 34, "raman_active": false, "kinetic_energy": "O 63%, Si 37%", "motion": "stretches Si–O antisymmetrically"}, {"frequency_cm-1": 944, "symmetry": "Ag", "relative_intensity": null, "raman_active": true, "kinetic_energy": "O 62%, Si 38%", "motion": "stretches Si–O antisymmetrically"}, {"frequency_cm-1": 965, "symmetry": "Eg", "relative_intensity": null, "raman_active": true, "kinetic_energy": "O 57%, Si 43%", "motion": "stretches Si–O antisymmetrically"}, {"frequency_cm-1": 966, "symmetry": "Eu (⊥ c)", "relative_intensity": 9, "raman_active": false, "kinetic_energy": "O 57%, Si 43%", "motion": "stretches Si–O antisymmetrically"}, {"frequency_cm-1": 984, "symmetry": "Ag", "relative_intensity": null, "raman_active": true, "kinetic_energy": "O 54%, Si 46%", "motion": "stretches Si–O antisymmetrically"}, {"frequency_cm-1": 984, "symmetry": "Au (∥ c)", "relative_intensity": 60, "raman_active": false, "kinetic_energy": "O 58%, Si 42%", "motion": "stretches Si–O antisymmetrically"}]}, "structure": {"cell": {"a": 9.727, "c": 7.284}, "sites": [["Ba", "1a", 0, 0, 0], ["Ba", "2d", "1/3", "2/3", 0.0085], ["Ba", "6g", 0.0021, 0.3341, 0.6811], ["Mg", "1b", 0, 0, 0.5], ["Mg", "2d", "1/3", "2/3", 0.5178], ["Si", "6g", 0.0093, 0.3379, 0.2427], ["O", "6g", 0.0013, 0.8254, 0.6756], ["O", "6g", 0.0514, 0.3572, 0.0275], ["O", "6g", 0.1562, 0.6656, 0.701], ["O", "6g", 0.1558, 0.4903, 0.3513]], "relaxed_in": "r²SCAN", "starting_structure": "a calculated one from the Materials Project"}, "ground_state": {"method": "r²SCAN", "program": "dft", "energy_above_hull_meV_per_atom": 3, "magnetic_order": "none"}, "notes_on_the_results": {"notes": ["The Born charges, as means over directions and each element's atoms, are 2.75 for Ba, 2.30 for Mg, 2.88 for Si and −2.04 for O. A line's dipole needn't follow from the mean Born charges, since their principal values run from −2.82 to −1.45 for O.", "The lowest vibration at Γ, at 25 cm⁻¹, is too near zero to tell whether the crystal would distort."]}, "run_times": {"this_property": ["r²SCAN DFPT Γ-point phonons, permittivity and Born charges with their ground state (42 atoms, 18 k-points, further k-points of its own for the field's response): 2.3 min on 16 vCPUs (AMD EPYC)."]}}